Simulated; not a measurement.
{"formula": "Co2V2O7", "space_group": "P2_1/c", "property": "electric field gradients and quadrupole couplings", "method": {"name": "r²SCAN+U (U = 2.3 eV on Co and 1 eV on V)", "program": "dft", "known_error": "In our tests on 74 crystals, none a known magnet or with a U, 83 quadrupole couplings lay typically 10% from the measured ones, but small ones can be far off, and in four salts with nearly degenerate d orbitals Fe's Mössbauer splittings were mostly 1.6 to 3 times too large."}, "notes": ["The gradients are for atoms at rest. Vzz is the tensor's principal value of largest size. A coupling is the size of eQVzz/h, for the isotope's tabulated quadrupole moment Q (Stone, IAEA, INDC(NDS)-0833, 2021). A site's number counts its element's sites in the structure's order.", "The gradients are those of the magnetic state, whose order, uneven filling of the orbitals or slight distortion can give a site a gradient or an asymmetry that the structure's symmetry forbids. Where it makes a site's atoms differ, the largest is given. An NQR line leaves out the hyperfine field of that order, which would split it.", "The remaining notes are on the crystal's structure and ground state.", "In our tests on oxides, the gap in r²SCAN with a U missed measured ones by 0.5 eV on average, and was about as often too wide as too narrow.", "r²SCAN+U can choose the wrong magnetic order, or give one to a crystal that really has none."], "caution": "The crystal's structure or ground state is in some doubt; see the notes after the results.", "structure": {"cell": {"a": 6.61, "b": 8.365, "c": 9.477, "beta": 100.61}, "sites": [["Co", "4e", 0.1462, 0.1215, 0.4636], ["Co", "4e", 0.3058, 0.1118, 0.1798], ["V", "4e", 0.194, 0.0195, 0.8136], ["V", "4e", 0.3612, 0.7418, 0.031], ["O", "4e", 0.0281, 0.0798, 0.2471], ["O", "4e", 0.1484, 0.6224, 0.9943], ["O", "4e", 0.1727, 0.1305, 0.9596], ["O", "4e", 0.2521, 0.1418, 0.6834], ["O", "4e", 0.3235, 0.6258, 0.6515], ["O", "4e", 0.3922, 0.6305, 0.3769], ["O", "4e", 0.4291, 0.1287, 0.3972]], "relaxed_in": "r²SCAN+U (U = 2.3 eV on Co and 1 eV on V)", "starting_structure": "a measured one from the Crystallography Open Database"}, "values": {"sites": {"Co1": {"Vzz_1e21_V_per_m2": 9.94, "asymmetry": 0.1, "isotope": "59Co", "quadrupole_coupling_size_MHz": 101, "highest_NQR_line_MHz": 21.6}, "Co2": {"Vzz_1e21_V_per_m2": 8.77, "asymmetry": 0.69, "isotope": "59Co", "quadrupole_coupling_size_MHz": 89.1, "highest_NQR_line_MHz": 18.1}, "V1": {"Vzz_1e21_V_per_m2": 3.22, "asymmetry": 0.4, "Vzz_axis": "at 50° to its shortest bond (to O)", "isotope": "51V", "quadrupole_coupling_size_MHz": 4.05, "highest_NQR_line_MHz": 0.853}, "V2": {"Vzz_1e21_V_per_m2": 4.32, "asymmetry": 0.31, "Vzz_axis": "at 48° to its shortest bond (to O)", "isotope": "51V", "quadrupole_coupling_size_MHz": 5.43, "highest_NQR_line_MHz": 1.15}, "O1": {"Vzz_1e21_V_per_m2": 2.83, "asymmetry": 0.28, "isotope": "17O", "quadrupole_coupling_size_MHz": 1.75, "highest_NQR_line_MHz": 0.518}, "O2": {"Vzz_1e21_V_per_m2": 3.19, "asymmetry": 0.16, "isotope": "17O", "quadrupole_coupling_size_MHz": 1.97, "highest_NQR_line_MHz": 0.589}, "O3": {"Vzz_1e21_V_per_m2": -3.76, "asymmetry": 0.58, "isotope": "17O", "quadrupole_coupling_size_MHz": 2.32, "highest_NQR_line_MHz": 0.659}, "O4": {"Vzz_1e21_V_per_m2": 3.01, "asymmetry": 0.35, "isotope": "17O", "quadrupole_coupling_size_MHz": 1.86, "highest_NQR_line_MHz": 0.547}, "O5": {"Vzz_1e21_V_per_m2": 3.37, "asymmetry": 0.47, "isotope": "17O", "quadrupole_coupling_size_MHz": 2.09, "highest_NQR_line_MHz": 0.603}, "O6": {"Vzz_1e21_V_per_m2": -4.88, "asymmetry": 0.33, "isotope": "17O", "quadrupole_coupling_size_MHz": 3.02, "highest_NQR_line_MHz": 0.888}, "O7": {"Vzz_1e21_V_per_m2": -4.48, "asymmetry": 0.49, "isotope": "17O", "quadrupole_coupling_size_MHz": 2.77, "highest_NQR_line_MHz": 0.797}}}, "ground_state": {"method": "r²SCAN+U", "program": "dft", "energy_above_hull_meV_per_atom": 0, "magnetic_order": "antiferromagnetic"}, "notes_on_the_results": {"notes": ["By Löwdin's projections, V1's d orbitals hold 3.22 electrons, and dxy + dx²−y² − (dxz + dyz)/2 − dz² is +0.10, with z along the axis of Vzz; V2's d orbitals hold 3.24 electrons, and dxy + dx²−y² − (dxz + dyz)/2 − dz² is +0.11, with z along the axis of Vzz. These counts move charge from anions to cations, so they compare only between sites with like neighbours, and to about 0.03 electron. A positive imbalance makes Vzz more positive, but uneven p orbitals, which aren't counted, often outweigh it.", "The remaining notes are on the crystal's structure and ground state.", "The electrons with a U may settle in several states, and this is the lowest that a search found in this cell."]}, "run_times": {"this_property": ["r²SCAN+U single point with electric field gradients (44 atoms, 72 k-points, spin-polarised): 2.0 min on 16 vCPUs (AMD EPYC).", "r²SCAN+U single point (44 atoms, 72 k-points, spin-polarised): 3.3 min on 16 vCPUs (AMD EPYC).", "Together these used 85 vCPU-minutes."]}}